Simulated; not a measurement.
{"formula": "Mg2OsH4", "space_group": "Cmcm", "property": "Mössbauer parameters", "of": {"nucleus": "189Os"}, "method": {"name": "r²SCAN", "program": "dft", "known_error": "These runs use's own PAW data, which differ from the ground state's."}, "notes": ["The parameters are for atoms at rest. Velocities are for the γ ray of 36.2 keV. The coupling is eQVzz, for the ground level's tabulated quadrupole moment Q of +860 mb (Stone, IAEA, INDC(NDS)-0833, 2021).", "The isomer shift is against a source of ¹⁸⁹Ir, from the density at the nucleus by a straight line that is fitted to the measured shifts of 5 sites. So few sites, none of them in an alloy, make the known error itself unsure, and three of them are complex ions, which we calculated in salts of our own choice. We haven't compared this nucleus's calculated couplings with measured ones.", "Spin–orbit coupling is left out, which can move the gradients at and beside Os. In our tests it moved some heavy elements' by next to nothing, and Bi's in Bi₂Se₃ by over half.", "The remaining notes are on the crystal's structure and ground state.", "The gap in r²SCAN is typically 20 to 30% too narrow, by our tests.", "With spin–orbit coupling a gap in r²SCAN is usually too narrow, so it needn't be nearer the real one than the gap without."], "structure": {"cell": {"a": 7.041, "b": 8.384, "c": 4.808}, "sites": [["Mg", "8g", 0.2067, 0.1413, 0.25], ["Os", "4c", 0, 0.8658, 0.25], ["H", "8f", 0, 0.2808, 0.5149], ["H", "8g", 0.2396, 0.8853, 0.25]], "relaxed_in": "r²SCAN", "starting_structure": "a calculated one, made by putting other elements into a structure from the Materials Project or the Crystallography Open Database and relaxing it with the learned potential PET-OMat"}, "values": {"sites": {"Os": {"isomer_shift_mm_per_s": 0.54, "quadrupole_coupling_mm_per_s": -7.39, "Vzz_1e21_V_per_m2": -10.4, "asymmetry": 0.61, "Vzz_axis": "along a (towards a neighbouring H)"}}}, "ground_state": {"method": "r²SCAN", "program": "dft", "energy_above_hull_meV_per_atom": 0, "magnetic_order": "none"}, "notes_on_the_results": {"notes": ["By Löwdin's projections in the DFT code, Os's d orbitals hold 7.74 electrons, and dxy + dx²−y² − (dxz + dyz)/2 − dz² is +0.08, with z along the axis of Vzz. These counts move charge from anions to cations, so they compare only between sites with like neighbours, and to about 0.03 electron. A positive imbalance makes Vzz more positive, but uneven p orbitals, which aren't counted, often outweigh it."]}, "run_times": {"this_property": ["r²SCAN single point with electric field gradients (14 atoms, 288 k-points): 11 s on 4 vCPUs (Intel Xeon).", "r²SCAN single point (14 atoms, 288 k-points): 12 s on 4 vCPUs (Intel Xeon).", "Together these used 92 vCPU-seconds."]}}